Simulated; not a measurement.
{"formula": "TiAu", "space_group": "P4/nmm", "property": "relaxed structure and ground state", "method": {"name": "vdW-DF3-opt2", "program": "VASP 6.6.1", "in_general": "The crystal is relaxed with density functional theory in VASP, a plane-wave PAW code, using vdW-DF3-opt2, a nonlocal van der Waals functional, with spin. DFT starts from a learned potential's guess (PET-MAD or PET-OMat) where that lies near the starting structure, and from the starting structure too where the guess goes far. A few collinear magnetic orders are tried wherever a moment survives, and the relaxation keeps the starting symmetry unless such an order lowers it. All this is at 0 K, for perfectly ordered crystals, without zero-point energy, spin–orbit coupling or a Hubbard U. VASP gives the energies, forces and stresses, and our own optimiser moves the atoms and the cell, with the stress corrected for the finite cutoff."}, "values": {"volume_Å3_per_atom": 16.72, "density_g_per_cm3": 12.15, "formation_energy_eV_per_atom": -0.462, "band_gap_eV": 0.0, "magnetic_order": "none"}, "structure": {"origin_choice": 2, "cell": {"a": 3.325, "c": 6.05}, "sites": [["Ti", "2c", 0.25, 0.25, 0.1348], ["Au", "2c", 0.25, 0.25, 0.6405]], "relaxed_in": "vdW-DF3-opt2", "starting_structure": "a calculated one from the Materials Project", "before_relaxation": {"space_group": "P4/nmm", "origin_choice": 2, "cell": {"a": 3.322, "c": 6.103}, "sites": [["Ti", "2c", 0.25, 0.25, 0.1355], ["Au", "2c", 0.25, 0.25, 0.6397]]}}, "notes_on_the_results": {"notes": ["Relaxed TiAu: space group P4/nmm, 4 atoms in the primitive cell, 16.72 Å³ per atom, 12.15 g/cm³", "Neighbours: Ti has 6 Au (4 at 2.72, 1 at 2.99 and 1 at 3.06 Å) and 8 Ti (4 at 2.86 and 4 at 3.33 Å). Au has 6 Ti (4 at 2.72, 1 at 2.99 and 1 at 3.06 Å) and 4 Au at 2.90 Å.", "Formation energy: −0.462 eV per atom, from ω-Ti (space group P6/mmm; vdW-DF3-opt2 puts this form 12 meV per atom lower than hcp Ti) and fcc Au (space group Fm-3m).", "Magnetism: no moments. No lower state came from starting with parallel spins.", "Band gap (vdW-DF3-opt2): none, so it is a metal. The density of states at the Fermi level, averaged over about 0.1 eV, is 0.51 per eV per atom."]}, "run_times": {"this_calculation": ["VASP, vdW-DF3-opt2 single point, 3 runs (4 atoms, light settings): from 21 s (384 k-points) to 43 s (384 k-points, spin-polarised) on 16 vCPUs (AMD EPYC), summing to 88 s.", "The learned potential PET-OMat, finite-difference Hessian to precondition DFT's relaxation, 2 runs (4 atoms): 10 s each on 4 vCPUs (AMD EPYC).", "VASP, vdW-DF3-opt2 relaxation, 2 runs (4 atoms): 88 s (294 k-points, 4 steps) and 2.6 min (1,536 k-points, 3 steps) on 16 vCPUs.", "VASP, vdW-DF3-opt2 single point with band energies (4 atoms, 648 k-points, bands at 165 k-points): 60 s on 16 vCPUs (AMD EPYC).", "Together these used 1.8 vCPU-hours."]}}